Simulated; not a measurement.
{"formula": "BiPO4", "space_group": "P2_1/m", "property": "large polarons", "method": {"name": "r²SCAN, by Fröhlich's model and Feynman's solution of it, from the band masses, the Born charges and the vibrations at Γ", "program": "dft", "known_error": "In our tests on six simple semiconductors and halides, the electrons' coupling lay within 20% of the value that follows from measurements in five (listed by Devreese, arXiv:cond-mat/0004497) and was half of it in CuCl (whose measured phonon we took from memory), and holes, edges of d or f bands and compounds of Pb, Bi or Po weren't tested."}, "notes": ["Spin–orbit coupling is left out. Where an edge is made of the levels of Bi, other than s levels, it can change that carrier's mass severalfold, and the other values change with the mass.", "Masses are in electron masses, at the polar phonons' energy from each band edge, and α is the Fröhlich coupling. The model leaves out short-range forces, which can trap a carrier whatever its α.", "Here k is in the reciprocal vectors of the cell that is given.", "The remaining notes are on the crystal's structure and ground state.", "With spin–orbit coupling a gap in r²SCAN is usually too narrow, so it needn't be nearer the real one than the gap without."], "caution": "Some of these results are doubtful; see the notes after them.", "structure": {"cell": {"a": 4.729, "b": 7.105, "c": 4.883, "beta": 96.7}, "sites": [["Bi", "2e", 0.1627, 0.25, 0.1398], ["P", "2e", 0.6933, 0.25, 0.6259], ["O", "2e", 0.3675, 0.25, 0.605], ["O", "2e", 0.7639, 0.25, 0.324], ["O", "4f", 0.1741, 0.5801, 0.2094]], "relaxed_in": "r²SCAN", "starting_structure": "a calculated one from the Materials Project"}, "values": {"electron_frohlich_coupling": null, "electron_polaron_binding_meV": null, "electron_polaron_mass_m_e": null, "hole_frohlich_coupling": 3.53, "hole_polaron_binding_meV": 195, "hole_polaron_mass_m_e": 2.5, "mean_longitudinal_polar_phonon_meV": 52}, "ground_state": {"method": "r²SCAN", "program": "dft", "energy_above_hull_meV_per_atom": 0, "magnetic_order": "none"}, "notes_on_the_results": {"notes": ["ε∞ is 3.79 and ε₀ is 22.5, and 1/ε∞ − 1/ε₀, as a mean over directions, is 0.215. The longitudinal polar modes that screen most lie between 27 and 140 meV. One mean stands for them only roughly.", "Electrons, at the zone-boundary point k = (0, 0, 0.5): the conductivity mass is 0.52, and α uses ⟨√m⟩² = 0.57. Summed over the polar modes, α is 2.79, and with a mean phonon of 52 meV the length √(ħ/2mω) is 11.3 Å. The polaron is bound by 151 meV, and its mass is 1.0. With the band's anisotropy, the coupling is taken to add to the polaron's mass as α = 3.08 would in a round band. By direction and band, the masses run from about 0.32 to 1.4 or more, so one mass stands for them only roughly. None of these numbers for the electrons counts as a value, since in r²SCAN another valley at the zone-boundary point k = (0.5, 0, 0), or a flat stretch of the band, lies within 0.05 eV of their edge, and the model leaves that out.", "Holes, at the zone-boundary point k = (0, 0.5, 0.5): the conductivity mass is 0.92, and α uses ⟨√m⟩² = 0.95, over 2 bands. Summed over the polar modes, α is 3.53, and with a mean phonon of 52 meV the length √(ħ/2mω) is 8.7 Å. The polaron is bound by 195 meV, and its mass is 2.5. With the band's anisotropy, the coupling is taken to add to the polaron's mass as α = 4.14 would in a round band. The bands' mixing, which is left out, would make the polaron heavier. By direction and band, the masses run from about 0.40 to 3.3 or more, so one mass stands for them only roughly.", "The remaining notes are on the crystal's structure and ground state.", "The crystal's relaxation moved far from the starting structure.", "Without spin–orbit coupling, a wide gap in r²SCAN of an oxide of Bi is typically within about 10% of the measured edge of absorption."]}, "run_times": {"this_property": ["r²SCAN DFPT Γ-point phonons, permittivity and Born charges with their ground state (12 atoms, 60 k-points, further k-points of its own for the field's response): 26 s on 16 vCPUs (AMD EPYC).", "r²SCAN single point with band energies, 2 runs (12 atoms, 60 k-points, bands at 105 k-points): 7 s each on 16 vCPUs (AMD EPYC).", "r²SCAN single point with band energies, 4 runs (12 atoms, 60 k-points): from 7 s (bands at 5 k-points) to 10 s (bands at 20 k-points) on 4 vCPUs (AMD EPYC), summing to 31 s.", "Together these used 13 vCPU-minutes."]}}